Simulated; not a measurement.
{"formula": "NbMoIrPt", "space_group": "Pmmm", "property": "optical response and colour of a metal", "method": {"name": "r²SCAN", "program": "dft", "known_error": "In our tests on 21 metals, its reflectance near 633 nm missed the measured one by 4 percentage points in the median, but by 19 to 28 in copper, TiN and AuAl₂, and in an earlier test by 38 in VN."}, "notes": ["The spectrum is that of independent particles, without local fields or spin–orbit coupling. The free electrons' damping isn't calculated, but taken as 0.1 eV. The transitions between bands are smeared by 0.1 eV, and their lifetimes, which would smooth peaks and dips, are left out.", "A reflectance is a flat surface's at normal incidence, and the colour is that of its mirror reflection in daylight. They and ε are means over polarisations. The film is free-standing and has that mean ε, and the sunlight is AM1.5G. The sphere is far smaller than the wavelength, and a value for a range is a mean over photon energy.", "The lowest plasmon is taken as the first energy at which ε₁ rises through zero with an ε₂ under 2, or under 5 if that zero is sharp. The strongest peak of energy loss can lie far higher. Over 8 eV ε₁ often grazes zero, so the plasmon can be many eV wide, and another zero could have counted. Its energy hasn't been tested against measurement."], "structure": {"cell": {"a": 3.926, "b": 3.928, "c": 3.998}, "sites": [["Nb", "1a", 0, 0, 0], ["Mo", "1f", 0.5, 0.5, 0], ["Ir", "1d", 0.5, 0, 0.5], ["Pt", "1g", 0, 0.5, 0.5]], "relaxed_in": "r²SCAN", "starting_structure": "a calculated one from the Alexandria database"}, "values": {"unscreened_plasma_energy_of_free_electrons_eV": 6.47, "polarisation_of_plasmon_and_onset": "none, as they are those of the mean ε", "lowest_plasmon_eV": 13.38, "interband_onset_eV": null, "reflectance_percent": {"450 nm": 61, "550 nm": 60, "633 nm": 60, "650 nm": 60}, "permittivity_at_633_nm": {"ε1": 3.8, "ε2": 35}, "interband_ε2": {"0.5 eV": 43, "0.75 eV": 31, "1 eV": 28, "1.25 eV": 29, "1.5 eV": 34, "2 eV": 34, "3 eV": 27, "5 eV": 13}, "colour_CIELAB": {"L*": 82, "a*": 0, "b*": -1, "C*": 1}, "sunlight_absorbed_by_an_opaque_piece_percent": 37, "daylight_through_a_10_nm_film_percent": 12, "width_of_hyperbolic_range_eV": 0.0, "absorption_of_a_small_sphere_in_water_um2_per_um3": {"400 to 700 nm": 8.1, "700 to 1350 nm": 4.2}, "mean_interband_ε2_from_800_to_2500_nm": 31}, "ground_state": {"method": "r²SCAN", "program": "dft", "energy_above_hull_meV_per_atom": 15, "magnetic_order": "none"}, "notes_on_the_results": {"notes": ["The free electrons' plasma energy is 6.47 eV (6.4 along a, 6.5 along b and 6.5 along c). The mean ε₁ first rises through zero at 1.15 eV, but with an ε₂ of 30 that is too damped to count as a plasmon. The lowest zero that is sharp, or has little loss, is the plasmon at 13.38 eV.", "Up to 8 eV, the mean ε₂ of the transitions between bands has a local peak of 36 at 1.7 eV. It is already over 1 at 0.3 eV, the lowest energy that is looked at, so no onset is given. A clear window, in which it stays under 1 just above the plasmon, is looked for only where the plasmon lies under 5 eV.", "At 633 nm, by axis, ε is 6.3 + 40i along a, −2.1 + 43i along b and 7.3 + 21i along c. Depending on the polarisation, it reflects 62% along a, 66% along b and 50% along c, a contrast of 16 points.", "The absorption of a small sphere of it in water has no strong, clear peak between 0.5 and 5 eV, but rises to 40 μm² per μm³ by 5 eV. The sphere's plasmon needs ε₁ near −3.5 and a small ε₂.", "From 1.87 eV to 3.55 eV, ε₁ is negative for one polarisation and positive for another, and that is the widest of several such stretches. But to count as hyperbolic it has to be larger in size than ε₂ in both, and no such range is 0.05 eV wide. Within that stretch it comes nearest at 2.82 eV, where ε is −8.1 + 35i along a, −6.7 + 30i along b and 6.0 + 25i along c."]}, "run_times": {"this_property": ["r²SCAN single point with independent-particle optics (4 atoms, 896 k-points, 448-point k-mesh for the optics, 72 bands, k·p interpolation between the k-points): 61 s on 4 vCPUs (AMD EPYC)."]}}